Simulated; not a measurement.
{"formula": "TlAgTe2", "space_group": "I-4m2", "property": "relaxed structure and ground state", "method": {"name": "PBEsol", "program": "VASP 6.6.1", "in_general": "The crystal is relaxed with density functional theory in VASP, a plane-wave PAW code, using PBEsol, a GGA functional, with spin. DFT starts from a learned potential's guess (PET-MAD or PET-OMat) where that lies near the starting structure, and from the starting structure too where the guess goes far. A few collinear magnetic orders are tried wherever a moment survives, and the relaxation keeps the starting symmetry unless such an order lowers it. All this is at 0 K, for perfectly ordered crystals, without zero-point energy, spin–orbit coupling, a Hubbard U or long-range dispersion forces. VASP gives the energies, forces and stresses, and our own optimiser moves the atoms and the cell, with the stress corrected for the finite cutoff."}, "caution": "Some of these results are doubtful; see the notes after them.", "values": {"volume_Å3_per_atom": 27.83, "density_g_per_cm3": 8.46, "formation_energy_eV_per_atom": -0.005, "band_gap_eV": 0.0, "magnetic_order": "none"}, "structure": {"cell": {"a": 3.408, "c": 19.173}, "sites": [["Tl", "2a", 0, 0, 0], ["Ag", "2c", 0, 0.5, 0.25], ["Te", "4e", 0, 0, 0.3649]], "relaxed_in": "PBEsol", "starting_structure": "a calculated one from the Materials Project", "before_relaxation": {"space_group": "I-4m2", "cell": {"a": 3.569, "c": 19.01}, "sites": [["Tl", "2a", 0, 0, 0], ["Ag", "2c", 0, 0.5, 0.25], ["Te", "4e", 0, 0, 0.3653]]}}, "notes_on_the_results": {"notes": ["Relaxed TlAgTe₂: space group I-4m2, 4 atoms in the primitive cell, 27.83 Å³ per atom, 8.46 g/cm³", "Neighbours: Tl has 4 Tl at 3.41 Å and 8 Te at 3.54 Å. Ag has 4 Te at 2.78 Å and 4 Ag at 3.41 Å. Te has 2 Ag at 2.78 Å (75° apart) and 4 Tl at 3.54 Å.", "Formation energy: −0.005 eV per atom, from hcp Tl (space group P6_3/mmc), fcc Ag (space group Fm-3m) and trigonal Te (space group P3_121).", "Magnetism: no moments. No lower state came from starting with parallel spins.", "Band gap (PBEsol): none, so it is a metal. The density of states at the Fermi level, averaged over about 0.1 eV, is 0.39 per eV per atom."], "on_the_method": {"caveats": ["This structure dates from 1964 and is doubtful: its published cell changes greatly when it is relaxed."]}}, "run_times": {"this_calculation": ["The learned potential PET-MAD, first guess at the structure, which DFT may not use (4 atoms): 10 s on 4 vCPUs (AMD EPYC).", "VASP, PBEsol single point, 3 runs (4 atoms, light settings): from 15 s (49 k-points, spin-polarised) to 22 s (243 k-points, spin-polarised) on 16 vCPUs, summing to 52 s.", "The learned potential PET-OMat, finite-difference Hessian to precondition DFT's relaxation, 2 runs (4 atoms): 7 s each on 4 vCPUs (AMD EPYC).", "VASP, PBEsol relaxation, 2 runs (4 atoms): 96 s (243 k-points, 9 steps) and 4.1 min (1,125 k-points, 8 steps) on 16 vCPUs.", "VASP, PBEsol single point with band energies (4 atoms, 400 k-points, bands at 106 k-points): 35 s on 16 vCPUs (AMD EPYC).", "Together these used 1.9 vCPU-hours."]}}